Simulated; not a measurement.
{"formula": "BaAl2Si2", "space_group": "Pnma", "property": "Seebeck coefficient against doping and temperature", "of": {"carriers": "electrons"}, "method": {"name": "Boltzmann equation at a constant relaxation time, on r²SCAN's bands with spin–orbit coupling", "program": "The DFT code and BoltzTraP2 26.3.1", "known_error": "In our tests on six undoped semimetals at 300 K, it had the wrong sign in four, and missed the measured coefficients by 9 to 177 μV/K. In later tests with the DFT code on ScAs and WSi₂, whose bands overlap by over 1 eV, it had the right signs, and missed their small coefficients by up to 7 μV/K. Our only test on a doped crystal whose bands overlap by over 0.1 eV in r²SCAN was Cu₃SbSe₄, which is really a semiconductor, and there it missed measured coefficients by up to 340 μV/K. Our checks add no k-points between the lines that a note describes, so a value can occasionally be off by several times what they show, above all where many bands cross near an edge, as in a supercell."}, "notes": ["Each mass is that of one parabolic band with as many electrons and the same conductivity or Seebeck coefficient. Those are of the electrons alone, and count the undoped crystal's own among them.", "The values without an axis are for grains of all orientations side by side.", "While one sign of carrier conducts, the coefficient depends on how the relaxation time changes with energy, and not on its length. The second set of values has scattering in proportion to the density of states, which in doped crystals missed measurements by more, nearly always falling short, and sometimes had the wrong sign. Among undoped semimetals it had the measured sign in CoSi, NbP, NbAs, TaAs and ScAs, but on r²SCAN's bands not in Fe₂VAl.", "The highest power factor is sought among the dopings of 10¹⁷ to 10²¹ per cm³ that give the coefficient the carriers' own sign, and leave the Fermi level within 0.5 eV of the overlap.", "Doping only moves the Fermi level in the static crystal's bands, which is crude at 10²¹ per cm³. Phonon drag and polarons are left out, and whether the crystal can be so doped or so heated isn't calculated."], "caution": "Some of these results are doubtful; see the notes after them.", "values": {"net_doping_per_cm3": [1e+18, 1e+19, 1e+20, 1e+21], "seebeck_coefficient_microvolt_per_K": {"300 K": [4, 3, null, -15], "600 K": [null, null, -27, -33], "900 K": [-14, -16, -31, -50]}, "seebeck_coefficient_with_scattering_by_density_of_states_microvolt_per_K": {"300 K": [-9, -10, null, -1], "600 K": [null, null, null, -7], "900 K": [-44, -45, -52, -14]}, "seebeck_coefficient_by_axis_microvolt_per_K": {"a": {"300 K": [7, 7, null, null], "600 K": [null, null, null, null], "900 K": [null, null, null, null]}, "b": {"300 K": [-1, -2, null, -18], "600 K": [null, null, null, -37], "900 K": [null, null, null, -54]}, "c": {"300 K": [null, null, null, -4], "600 K": [null, null, null, -18], "900 K": [null, null, null, null]}}, "conductivity_over_relaxation_time_1e18_per_ohm_m_s": {"300 K": [null, null, null, 63], "600 K": [null, null, null, 62], "900 K": [null, null, null, 60]}, "conductivity_over_relaxation_time_by_axis_1e18_per_ohm_m_s": {"a": {"300 K": [15, 15, null, null], "600 K": [null, null, null, null], "900 K": [null, null, null, null]}, "b": {"300 K": [35, 34, null, 150], "600 K": [null, null, null, 150], "900 K": [null, null, null, 150]}, "c": {"300 K": [null, null, null, 19], "600 K": [null, null, null, 19], "900 K": [null, null, null, null]}}, "undoped_seebeck_coefficient_microvolt_per_K": {"300 K": 4, "600 K": null, "900 K": -14}, "undoped_seebeck_coefficient_with_scattering_by_density_of_states_microvolt_per_K": {"300 K": -9, "600 K": null, "900 K": -44}, "undoped_seebeck_coefficient_by_axis_microvolt_per_K": {"a": {"300 K": 7, "600 K": null, "900 K": null}, "b": {"300 K": -1, "600 K": null, "900 K": null}, "c": {"300 K": null, "600 K": null, "900 K": null}}, "undoped_conductivity_over_relaxation_time_1e18_per_ohm_m_s": {"300 K": null, "600 K": null, "900 K": null}, "undoped_conductivity_over_relaxation_time_by_axis_1e18_per_ohm_m_s": {"a": {"300 K": 16, "600 K": null, "900 K": null}, "b": {"300 K": 35, "600 K": null, "900 K": null}, "c": {"300 K": null, "600 K": null, "900 K": null}}, "undoped_carriers_of_each_sign_per_cm3": {"300 K": 9.9e+19, "600 K": 1.3e+20, "900 K": 1.8e+20}, "fermi_level_above_the_conduction_band_bottom_eV": {"300 K": [0.12, 0.13, 0.16, 0.5], "600 K": [0.13, 0.13, 0.16, 0.49], "900 K": [0.14, 0.14, 0.17, 0.48]}, "conductivity_mass_in_electron_masses": {"300 K": [null, null, null, 0.45], "600 K": [null, null, null, 0.46], "900 K": [null, null, null, 0.47]}, "seebeck_mass_in_electron_masses": {"300 K": [0.58, 0.58, null, 0.51], "600 K": [null, null, 0.63, 0.55], "900 K": [0.63, 0.63, 0.63, 0.58]}, "highest_power_factor_over_relaxation_time_1e10_W_per_m_K2_s": {"300 K": null, "600 K": null, "900 K": null}, "doping_at_that_power_factor_per_cm3": {"300 K": null, "600 K": null, "900 K": null}, "seebeck_coefficient_at_that_power_factor_microvolt_per_K": {"300 K": null, "600 K": null, "900 K": null}, "overlap_of_these_bands_eV": 0.22}, "structure": {"cell": {"a": 10.156, "b": 4.234, "c": 10.898}, "sites": [["Ba", "4c", 0.2479, 0.25, 0.1751], ["Al", "4c", 0.0407, 0.25, 0.8824], ["Al", "4c", 0.1005, 0.25, 0.4528], ["Si", "4c", 0.3539, 0.25, 0.4589], ["Si", "4c", 0.477, 0.25, 0.844]], "relaxed_in": "r²SCAN", "starting_structure": "a measured one from the Crystallography Open Database"}, "ground_state": {"method": "r²SCAN", "program": "dft", "energy_above_hull_meV_per_atom": 0, "magnetic_order": "none"}, "notes_on_the_results": {"notes": ["The undoped crystal's own electrons and holes change the coefficient by 10 μV/K or more up to 10²⁰ per cm³ at 300 K, up to 10²⁰ at 600 K and up to 10²⁰ at 900 K, and the second set's often at heavier doping and lower temperature too. Those values, of which some even have their sign reversed, hang on the overlap, and on giving electrons and holes the same relaxation time. r²SCAN can close a real gap. HSE06 gives these bands no gap.", "The bands have an overlap of 0.22 eV, against an overlap of 0.23 eV without spin–orbit coupling. A narrow gap or an overlap can change much with the method, and these results with it.", "Within 0.3 eV of their bottom, the conduction bands have minima at a point near k = (0.33, 0, 0) (2 valleys). Here k is in the reciprocal axes of the conventional cell. Valleys with a barrier of under 15 meV between them count as one. Where two bands cross, the interpolation can make the crossing look like a valley.", "The sums count the calculated bands' states within 1.2 eV of the band edges, with BoltzTraP2's limit on the Fermi function's argument (fd._FD_XMAX) set to 60. For the second set, our script finds the mean squared velocity at each energy in bins of 0.005 meV, on up to eight randomly shifted k-meshes.", "BoltzTraP2 interpolated the bands from 1,550 k-points that symmetry leaves distinct, and misses further points near the edges by about 2 meV. The crystal's lattice planes lie up to 10.9 Å apart, so each k-point near a band edge was put on a line of 16 across the zone, at right angles to those planes. As a check, the sums were repeated with lines of half as many, and with a Fourier series that is smoother from one line to the next, and on a coarser mesh of the interpolated bands, each time with other random shifts. That changes the given tables of Seebeck coefficients and conductivities by 5% or less, with a coefficient's size taken as at least 86 μV/K and at most 500. Any that it changes by over 5%, or doesn't give, is null, as is an axis's coefficient wherever its conductivity is. So is any mass or power factor that rests on one, or itself changes by over 10%, or whose best doping isn't settled.", "If the real crystal has a gap, even HSE06 may leave it too narrow or closed, since the structure was relaxed without one, which can move the bonds that set it.", "The undoped values hang on the overlap, and the coefficient above all on the assumption that electrons and holes have the same relaxation time. At 300 K the two sets disagree even in its sign, so the bands alone don't settle it."]}, "run_times": {"this_property": ["r²SCAN+SOC single point with band energies, 8 runs (20 atoms, 126 k-points): from 39 s (bands at 24 k-points) to 3.2 min (bands at 254 k-points) on 16 vCPUs, summing to 17 min.", "BoltzTraP2, band interpolation and Boltzmann transport, 4 runs (20 atoms, 17 bands): from 27 s to 49 s (both of those: 1,550 irreducible k-points) on 4 vCPUs (AMD EPYC), summing to 2.4 min.", "BoltzTraP2, band interpolation and search for valleys (20 atoms, 17 bands, 592 irreducible k-points): 8 s on 4 vCPUs (AMD EPYC).", "Together these used 4.7 vCPU-hours."]}}